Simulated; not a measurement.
{"fragment": "AlH3(N(CH3)3)", "formula": "AlC3H12N", "covered_by": "Cl*, 12 in the cell, or 8.2 a nm²", "face": "θ-CuAl₂(001)", "about": "Part of a network of reactions for the thermal atomic layer deposition of CuAl2 on itself. The slab was cut from the crystal at rev-vdW-DF2's lattice (a = 6.044, c = 4.870 Å), and is 7.1 Å thick, with its lowest 55% of atoms held and Al outermost. In rev-vdW-DF2 it had the lowest surface energy of 29 endings of 9 low-index faces that aren't polar, each in its smallest cell, at chemical potentials midway between those of the film's equilibria with its two neighbouring solids. In rev-vdW-DF2's tests of this slab with Cl, CO and an adatom, a finer k-mesh than the energies' moved an energy of adsorption by up to 0.07 eV (5.8%), a wider cell (where the site was the same) by 0.02 eV (1.8%), and more held layers by 0.10 eV (8.0%), where the percentages are of those energies' mean size. The film is taken to be this form of the crystal, though it may grow in another, or be amorphous.", "method": "Plane-wave PAW DFT in our DFT code. rev-vdW-DF2 made the structures and vibrations, from starts that learned potentials proposed, and r²SCAN+rVV10, optB88-vdW and RPBE are single points on those structures. optB88-vdW is close kin to rev-vdW-DF2, so their agreement shows little. RPBE has no dispersion, so it binds large fragments too weakly, to the slab and to each other. A star marks what is adsorbed. Energies are electronic, with no zero-point energy unless they say so. PET-MAD ran with D3 dispersion. The slab is Al64Cu24, with its lowest 48 atoms held, in a cell of 1.46 nm² by 27.5 Å, with a dipole correction. Its k-mesh is 3×3 for structures and 3×3 for energies, which are extrapolated from a Gaussian smearing of 0.2 eV. Each energy had a search for lower electronic states. rev-vdW-DF2's also tested for a magnet, and the other methods have spin only where it found one. In a bond or a structure the slab's atoms are marked (s) and the layer's (l), and z is from the slab's highest atom under the layer alone. Atoms count as bonded within 1.22 times the sum of their covalent radii plus 0.1 Å, and hollows of different stacking aren't told apart. Wavenumbers are with the slab held still, so by the reduced mass the stretch of a bond to one of its atoms is too low, by up to about half where that atom is much the lighter. The layer is held still too, so the stretch of a heavy atom's bond to one of its light atoms can be several times too low. The layer's copies are spectators, and whatever the equation names is added to them. Every structure has that same count, which stay whole on the slab but are arranged anew, and its energy is taken against the layer alone, as its own search arranged it, which needn't be the lowest way. What is added can squeeze the spectators into the rest of a small cell, which can cost more than on a wide face at this coverage. Only a metal atom that is added, bare or in a complex, may bond to spectators, and not if one of its ligands is their like. Any other bond to one counts as another species, and so as another step. Whether such a layer would form, or last at a process's temperature, isn't tested here.", "the_layer_alone_in_rev-vdW-DF2": {"copies_by_their_bonds": {"Cl to 2 Al": 8, "Cl to 1 Al": 4}, "it_rebuilds_the_face": "It moves atoms of the slab by up to about 0.8 Å."}, "known_errors": ["Against 9 binding energies of H, O and small molecules on Ru, Rh and Ir, derived from measurements, the mean absolute error was 0.33 eV (29% of the mean size) in rev-vdW-DF2, 0.49 (43%) in r²SCAN+rVV10, 0.33 (29%) in optB88-vdW and 0.29 (25%) in RPBE. In rev-vdW-DF2, all of them were too strong. RPBE's error is mostly that of NH₃ and two alkanes, which it binds too weakly or not at all. In rev-vdW-DF2, 7 differences between them of over 0.2 eV (0.61 on average) were 25% off, and 100% had the right sign. So rev-vdW-DF2 missed our pass mark (0.2 eV and 25%, with differences under 50% off and 85% right in sign). Trends between faces are barely tested. No measured case had a halogen, a precursor or a large ligand, or was on Mo or a compound.", "In all 26 whole reactions that were checked against tabulated enthalpies (of metal halides, carbonyls and RuO₄), all four methods put the way from the gaseous precursor to the film too far uphill, by a mean 1.6 to 1.9 eV a molecule (47% to 57% of the mean size). Their spread doesn't show this error, and how it's shared among the steps is unknown.", "That check is of clean faces. Among spectators only two values were checked, water's binding among O on Ru and CO's barrier to burning among O on Rh (with 0.44 of a layer, against the measured 0.5), and the mean absolute error was 0.18 eV (20% of the mean size) in rev-vdW-DF2, 0.33 (37%) in r²SCAN+rVV10, 0.18 (21%) in optB88-vdW and 0.27 (30%) in RPBE. These are too few for a pass.", "A lower arrangement may exist. A fragment that is no step's reactant has seldom had such a start.", "Of 161 random states and tops on covered faces, a search twice as long from another seed found one lower by over 0.1 eV for 29 (18%), by 1.12 eV at most, and only a higher one for 25. It found one for 1 of the 2 that had none.", "In 14 random cases with no spin in the narrower cells, VASP's r²SCAN+rVV10 gave the saddles' heights over their two ends within 0.008 eV of this program's on average (1.0% of their mean size), and 0.04 eV at worst."], "search": "The learned potential PET-MAD relaxed 56 starts, and then 32 changes to the lowest. The starts brought the free molecule down onto the layer or into a hole in it, or took its poses from the clean face, so a lower form may lie behind a barrier. Another learned potential relaxed the lowest again. DFT relaxed 6 of the proposed structures.", "reaction": "AlH3(N(CH3)3)(g) → AlH3(N(CH3)3)*", "its_energy_eV": {"covered": {"rev-vdW-DF2": -2.1, "r²SCAN+rVV10": -2.32, "optB88-vdW": -2.32, "RPBE": -0.63, "range": "1.69 eV, 92% of their mean size (0.22 eV without RPBE)", "signs": "agree"}, "clean": {"rev-vdW-DF2": -1.75, "r²SCAN+rVV10": -2.0, "optB88-vdW": -1.72, "RPBE": -1.04}}, "rise_from_the_clean_face_eV": {"rev-vdW-DF2": -0.36, "r²SCAN+rVV10": -0.32, "optB88-vdW": -0.59, "RPBE": 0.41, "range": "1.00 eV, 238% of their mean size (0.27 eV without RPBE)", "signs": "differ, but only by RPBE's"}, "entrance": "PET-MAD pressed the molecule through the layer onto the slab and lifted it off in several ways, and DFT relaxed only the highest point of the lowest one or two, with the height of its centre held and springs that keep its bonds from stretching far, which can raise it. A point whose layer then moved by over 0.8 Å is passed over, so the easiest way in may be lower. It lay 3.8 Å from the slab, and at -0.38 eV against the free molecule in rev-vdW-DF2. So no clear barrier over the gas was seen, but the potential may hide one further in. The layer moved by up to 0.7 Å in that relaxation, so a point further in may lie higher.", "in_rev-vdW-DF2": {"bonded": "Al to 3 Al; H to 1 Al (×3); Al to a spectator's Cl", "bonded_on_the_clean_face": "Al to 4 Al and 1 Cu; H to 1 Al (×3)", "bonds_to_the_slab_Å": {"Al1–Al(s)": [2.93, 2.96, 2.98], "H15–Al(s)": [1.73], "H16–Al(s)": [1.78], "H17–Al(s)": [1.75]}, "own_bonds_Å": {"Al1–N6": 2.02, "C2–N6": 1.49, "N6–C7": 1.49, "N6–C11": 1.49, "Al1–H15": 1.71, "Al1–H16": 1.72, "Al1–H17": 1.71}, "bader_charge_e": -0.06, "bader_charges_e": {"Al1": 2.29, "C2": 0.27, "N6": -1.15, "C7": 0.26, "C11": 0.27}, "work_function_eV": {"the_layer_alone": 5.41, "with_it": 4.41}, "wavenumbers_cm-1": "53 83 108 119 162 194 241 267 289 308 314 325 413 422 529 533 704 771 799 963 967 1037 1085 1091 1099 1119 1157 1217 1220 1227 1369 1396 1398 1431 1434 1434 1437 1456 1459 1461 1466 1607 2938 2941 2946 3019 3024 3035 3046 3065 3071", "to_the_nearest_spectators_Å": ["Al1–Cl(l) 2.29", "H8–Cl(l) 2.55", "H9–Cl(l) 2.73"], "structure_Å": "Al1 0.00 0.00 1.64; C2 -0.98 0.77 4.23; H3 -1.98 0.76 3.78; H4 -1.06 0.61 5.32; H5 -0.51 1.75 4.04; N6 -0.15 -0.31 3.64; C7 -0.81 -1.63 3.90; H8 -1.80 -1.65 3.43; H9 -0.19 -2.43 3.49; H10 -0.91 -1.76 4.99; C11 1.20 -0.34 4.28; H12 1.68 0.64 4.19; H13 1.08 -0.60 5.34; H14 1.83 -1.09 3.79; H15 -0.94 -1.34 1.16; H16 -1.33 1.04 1.33; H17 1.42 -0.85 1.22; Al(s) 2.08 -0.59 -0.38; Al(s) -1.86 1.17 -0.37; Al(s) -0.82 -1.83 -0.49; Cl(l) 1.34 1.84 1.88; Cl(l) -3.81 -1.35 1.90; Cl(l) 1.70 -3.59 1.89"}, "notes": ["AlH3(N(CH3)3)* is bound differently on the clean face (Al to 4 Al and 1 Cu; H to 1 Al (×3)), so the two faces' values are of unlike states."], "notes_on_the_results": {"doubts": ["AlH3(N(CH3)3)*, with the layer, moves an atom of the slab by about 0.99 Å, so it doesn't simply lie on the face as that was cut."]}, "run_times": ["a search for a fragment's layers with the learned potential PET-MAD (108 atoms): 1,717 s on 16 vCPUs (AMD EPYC).", "anneals by molecular dynamics, and relaxations with a learned potential, and not DFT (100 atoms): 121 s on one shared H100.", "relaxations with a learned potential, and not DFT, 2 runs (100 to 117 atoms): 1 to 3 s each on one shared H100.", "rev-vdW-DF2 relaxation of a slab in our DFT code, 11 runs (100 to 117 atoms): 139 to 685 s each on 16 vCPUs (AMD EPYC, Intel Xeon).", "rev-vdW-DF2 single point on a slab in our DFT code, with a search for lower electronic states, 5 runs (100 to 117 atoms): 59 to 701 s each on 16 vCPUs (AMD EPYC, Intel Xeon).", "a search for a fragment's poses with the learned potential PET-MAD (105 atoms): 1,548 s on 16 vCPUs (AMD EPYC).", "a search for a fragment's poses among spectators with the learned potential PET-MAD (117 atoms): 1,177 s on 16 vCPUs (AMD EPYC).", "r²SCAN+rVV10 single point on a slab in our DFT code, with a search for lower electronic states, 3 runs (100 to 117 atoms): 161 to 244 s each on 16 vCPUs (AMD EPYC).", "optB88-vdW single point on a slab in our DFT code, with a search for lower electronic states, 3 runs (100 to 117 atoms): 51 to 121 s each on 16 vCPUs (AMD EPYC, Intel Xeon).", "RPBE single point on a slab in our DFT code, with a search for lower electronic states, 3 runs (100 to 117 atoms): 47 to 99 s each on 16 vCPUs (AMD EPYC, Intel Xeon).", "rev-vdW-DF2 force constants of an adsorbate by finite differences in our DFT code, 3 runs (117 atoms): 965 to 1,672 s each on 16 vCPUs (AMD EPYC, Intel Xeon).", "rev-vdW-DF2 relaxation with a molecule's height held in our DFT code, with the learned potential PET-MAD choosing the steps, 2 runs (117 atoms): 290 to 311 s each on 16 vCPUs (AMD EPYC, Intel Xeon)."]}